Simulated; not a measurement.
{"formula": "LaY2Ga6", "space_group": "P6/mmm", "property": "relaxed structure and formation energy", "method": {"name": "r²SCAN", "program": "dft", "known_error": "On alloys and other crystals with few anions or none in our tests, it missed measured formation enthalpies by 0.05 eV per atom and volumes by 1.5% on average. Its competing phases and elements may have used any of our builds. Put on one zero, their energies agreed within 0.13 meV per atom in nine of ten, but about one magnetic run in fifty ended in another state."}, "notes": ["A learned potential took the relaxation's first steps, and DFT finished it. No distortion of lower symmetry was looked for, except any that an order of spins or orbitals brings, so the crystal may be unstable against one.", "The hull is built from a list of measured and predicted phases of these elements, in the same method. Most of those were relaxed by a learned potential and then loosely by DFT, which in a few left the potential's cell as it was.", "In our tests the cohesive energies of 22 transition metals missed by 0.4 eV per atom on average, and a compound carries its elements' errors in proportion.", "The states at the Fermi level are averaged over about 0.1 eV.", "The formation energy is relative to double hcp La, hcp Y (ferromagnetic in r²SCAN, unlike the real metal; the moments lower that metal by about 40 meV per Y atom) and α-Ga.", "Our list of phases has no other structure of this formula, so none was compared."], "values": {"formation_energy_eV_per_atom": -0.778, "energy_above_hull_meV_per_atom": 11, "cohesive_energy_eV_per_atom": 4.02, "band_gap_eV": 0.0, "states_at_fermi_level_per_eV_per_atom": 0.39, "unenhanced_sommerfeld_coefficient_mJ_per_K2_per_mol_of_atoms": 0.91, "density_g_per_cm3": 6.2, "volume_Å3_per_atom": 21.89, "magnetic_order": "none", "dimensions_of_bonding": 3, "is_polar": false, "nearest_neighbours_Å": {"Ga–Ga": 2.4, "Y–Ga": 3.23, "La–Ga": 3.25}, "neighbours": {"La": "12 Ga at 3.25 Å", "Y": "12 Ga at 3.23 Å", "Ga": "3 Ga (1 at 2.40 and 2 at 2.45 Å), 4 Y at 3.23 Å and 2 La at 3.25 Å"}, "lowest_mixture_of_other_formulas": [{"formula": "YGa2", "space_group": "P6/mmm", "share_of_atoms": 0.667, "formation_energy_eV_per_atom": -0.773, "structure_is_from": "the Materials Project"}, {"formula": "LaGa2", "space_group": "P6/mmm", "share_of_atoms": 0.333, "formation_energy_eV_per_atom": -0.819, "structure_is_from": "the Materials Project"}], "energy_above_that_mixture_meV_per_atom": 11}, "structure": {"cell": {"a": 7.307, "c": 4.26}, "sites": [["La", "1a", 0, 0, 0], ["Y", "2c", "1/3", "2/3", 0], ["Ga", "6k", 0.3356, 0, 0.5]], "relaxed_in": "r²SCAN", "before_relaxation": {"source": "a calculated one from the Alexandria database", "space_group": "P6/mmm", "cell": {"a": 7.364, "c": 4.249}, "sites": [["La", "1a", 0, 0, 0], ["Y", "2c", "1/3", "2/3", 0], ["Ga", "6k", 0.3354, 0, 0.5]]}}, "notes_on_the_results": {"notes": ["The relaxed crystal is itself among the listed phases, one from Alexandria.", "No lower state came from starting with parallel spins."]}, "run_times": {"relaxation_and_ground_state": ["The learned potential PET-MAD, first guess at the structure, which DFT may not use (9 atoms): 13 s on 4 vCPUs (AMD EPYC).", "r²SCAN single point, 5 runs (9 atoms): from 8 s (200 k-points, light settings) to 16 s (96 k-points, spin-polarised) on 4 vCPUs (AMD EPYC), summing to 59 s.", "r²SCAN relaxation (9 atoms, 225 k-points, 4 steps): 13 s on 4 vCPUs (AMD EPYC).", "r²SCAN relaxation (9 atoms, 588 k-points, 4 steps): 9 s on 16 vCPUs (AMD EPYC).", "r²SCAN single point with band energies (9 atoms, 324 k-points, bands at 120 k-points): 8 s on 16 vCPUs (AMD EPYC).", "Together these used 10 vCPU-minutes."]}}